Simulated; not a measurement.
{"formula": "La3Co2Zn9", "space_group": "Immm", "property": "orbital make-up of the electronic states", "method": {"name": "r²SCAN, with Löwdin's projections of the states", "program": "our DFT code", "known_error": "In our tests on 61 crystals, our DFT code and VASP agreed within 0.05 eV on a centre and 1 point on a share nine times in ten, but another choice of orbitals often changes a share by 10 to 60% of itself, and typically moves a centre by 0.1 eV, or by 0.3 for an early metal's d and 0.7 for a metal's p."}, "notes": ["Our DFT code projects the states on free atoms' orbitals, made orthogonal by Löwdin's method, and our own script averages over energy, so counts and shares are approximate.", "A shell's centre is the mean energy of the middle 80% of its filled states, over all its element's atoms, and its marks are the means around their 10% and 90% points. Its count includes its share of the bonds, so a formally empty shell has one too.", "In our tests against measurement (in arXiv:1505.05245 and arXiv:2007.11150), r²SCAN put the d states of Zn and Cd 1.6 to 3.2 eV too high.", "Energies are from the Fermi level, and states are counted down to −12 eV, or −17 for La 5d and Zn 3d. A shell may have gaps between its marks, so its centre is a mean and needn't be a level. Weight in a distant band can pull a mark far out, and the centre too.", "Densities of states are of both spins, and are converged to about 5%, except beside narrow peaks and in dips. Those at the Fermi level are averaged over about 0.1 eV, so beside a steep edge they take in its tail.", "The rest of the states lies in shells that aren't named, such as most elements' outer s, or in no orbital, as between the atoms. Most metals' empty p shells aren't projected on, so their neighbours' counts and shares take in part of that weight.", "The d shell of La is wide enough to take in part of the neighbours' states, so its weight in the filled states and at the Fermi level can be too high.", "The f shell of La is empty in the free atom, so its count is mixed in from other states, and its weight in the filled states and at the Fermi level depends much on the projection.", "The remaining notes are on the crystal's structure and ground state.", "r²SCAN puts the magnetic metals Cr, Fe and Co too low in energy beside many of their compounds, so one that has been made can seem unstable, most of all where that element is among its competing phases.", "r²SCAN can give a metal moments that are too large, or that the real one lacks, and can choose the wrong order."], "structure": {"cell": {"a": 4.422, "b": 9.025, "c": 13.144}, "sites": [["La", "2a", 0, 0, 0], ["La", "4i", 0, 0, 0.3047], ["Co", "4h", 0, 0.1983, 0.5], ["Zn", "2d", 0.5, 0, 0.5], ["Zn", "8l", 0, 0.2841, 0.1247], ["Zn", "8l", 0, 0.3548, 0.3414]], "relaxed_in": "r²SCAN", "starting_structure": "a calculated one from the Alexandria database"}, "values": {"filled_shells": {"La 5d": {"electrons_per_atom": 3.0, "centre_eV": -2.14, "lower_mark_eV": -6.0, "upper_mark_eV": -0.3}, "La 4f": {"electrons_per_atom": 0.2, "centre_eV": -1.39, "lower_mark_eV": -5.1, "upper_mark_eV": -0.2}, "Co 3d": {"electrons_per_atom": 7.8, "centre_eV": -2.11, "lower_mark_eV": -3.5, "upper_mark_eV": -0.8}, "Zn 3d": {"electrons_per_atom": 10.0, "centre_eV": -7.38, "lower_mark_eV": -7.8, "upper_mark_eV": -6.9}}, "states_at_the_fermi_level_per_eV_per_atom": 0.64, "mean_states_per_eV_per_atom_in_ranges_from_the_fermi_level": {"−1.5 to 0 eV": 0.69, "−0.3 to 0 eV": 0.55, "0 to 0.3 eV": 0.63, "0 to 1.5 eV": 0.55}, "shares_at_the_fermi_level_percent": {"La 5d": 44, "Co 3d": 14, "La 4f": 4, "Zn 3d": 1, "the rest": 37}, "states_at_the_fermi_level_per_eV_per_atom_of_its_element": {"La 5d": 1.31, "La 4f": 0.12, "Co 3d": 0.64, "Zn 3d": 0.012}}, "ground_state": {"method": "r²SCAN", "program": "our DFT code", "energy_above_hull_meV_per_atom": 92, "magnetic_order": "antiferromagnetic"}, "notes_on_the_results": {"notes": ["Within 1.5 eV of the Fermi level the density of states, per eV and atom and averaged over about 0.1 eV, is highest (0.79) at −1.40 eV. Within 1.5 eV of the Fermi level it is lowest (0.34) at +1.20 eV."]}, "run_times": {"this_property": ["Our DFT code, r²SCAN single point with density of states (28 atoms, 9×9×9 k-mesh, 16×16×16 k-mesh for the density of states, spin-polarised): 17 min on 32 vCPUs (Intel Xeon)."]}}